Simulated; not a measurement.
{"property": "core-level binding energies and their shifts (XPS)", "surface": "amorphous SiO₂ with 4.1 Si–CH₃ per nm²", "species": "AlMe3 (trimethylaluminium), after a reaction on the surface. It is split into C2H6Al (bonded to the surface's O) and CH3 (bonded to the surface's Si). Within the adsorbate 1 Al–C bond opened. Within the slab 1 Si–O bond opened.", "structure_from": "r²SCAN+rVV10 in our DFT code relaxed it, after a search with a learned potential. That search was for the whole adsorbate and met this product on the way, so other products may lie lower, and the barrier to it wasn't calculated. In that functional it lies at -2.01 eV from the clean slab and the free adsorbate.", "series": ["Core levels of the products of the adsorption of the methylaluminium chlorides on amorphous SiO₂ with 4.1 Si–CH₃ per nm², changing the number of Cl", "Core levels of the products of the adsorption of compounds of Al on amorphous SiO₂ with 4.1 Si–CH₃ per nm², changing the ligands", "Core levels of the products of the adsorption of the compounds MMe3 on amorphous SiO₂ with 4.1 Si–CH₃ per nm², changing the central atom M", "Core levels of the products of the adsorption of AlMe3 on the metals, nitrides and oxides that meet in selective deposition, changing the surface", "Core levels of the products of the adsorption of AlMe3 on amorphous SiO₂, changing how the surface is ended"], "slab": "The slab was cut from a glass that the learned potential PET-MAD-S 1.6 quenched from the melt, and that r²SCAN+rVV10 relaxed to zero stress. Its lower part is held, and the cut bonds there are capped with H or OH. That potential chose which silanols to condense, and annealed the top, and r²SCAN+rVV10 then chose among several forms. CH₃ took the place of every silanol's OH, and one Si bears two. Here its cell has 54 O, 29 Si, 33 H, 9 C and Al in all, on 1.45 nm², which makes 0.69 of the added species per nm². This is one patch of 1.5 nm² of one glass, whose sites differ from each other and from other patches'. It has strained small rings, and hollows about 5 Å deep. Its CH₃ are crowded, so taking one off can also release strain.", "definition": "A binding energy is the energy that takes one electron out of that atom's core shell, with the other electrons relaxed and the nuclei held, as in the main line of an X-ray photoelectron spectrum (XPS). It counts from the clean face's vacuum level, with the substrate's own lines held where they are on the clean face, as spectra are aligned in practice. A measured spectrum counts from the sample's Fermi level, and so lies several eV lower, so it's the distances between the lines here, the substrate's included, that compare with one. A shift is this line less the other, so that a positive one is a higher binding energy. Its initial-state part is the change in the depth of the shell's Kohn–Sham level without a hole, and its final-state part is the rest, which is negative where the hole is better screened. Satellites, multiplets and vibrations are left out.", "method": "Plane-wave PAW DFT in VASP 6.6.1, in r²SCAN, HSE06 and PBEsol, all on that one structure, with a cutoff of 450 eV, real-space projectors, Gaussian smearing of 0.05 eV, the Γ point, and the Coulomb kernel cut off across the vacuum. The PAW files are O, Si_GW, H, C and Al_GW. Each energy is the difference of two self-consistent total energies, with and without the hole (ΔSCF). The hole is spherical and has no spin, and the rest of the core is frozen. The runs have no spin. The electron leaves the slab. Our own classical correction turns the thin slab, with a hole in every cell, into a thick solid with one hole. It treats the hole as a charge in a layered dielectric (after Komsa and Pasquarello, Phys. Rev. Lett. 110, 095505, 2013), whose permittivity is the slab's own answer to a field in r²SCAN. With a hole the bands' fillings are held, with few or no empty bands, so VASP's warnings of too few bands and of their order are expected. The energy is minimised until a step gains under 3 meV, or for at most 16 steps (twice, if those still gain over 30), in PBEsol from the ground state's orbitals, and then in each other functional from the last one's. That aims at the state which grows out of the ground state, though where the hole pulls an empty level down, electrons can drift into it. Charges are Bader's, from critic2, and count the hole's own. They're only a rough guide to a shift, since a hole makes its atom's basin swell, and the border between two atoms of one element moves easily. So a species' gain of Bader electrons overstates what the hole draws from the slab, most of all where its atom is bonded to the surface. A bond here is a distance within about 0.4 Å of the sum of two covalent radii. For H that is 0.3 Å, so a line's fragment may be named without an H that bridges to the surface.", "scale": "The calculation gives only differences, so each functional is made to match one measured line of each element, which no shift depends on: Al 2p3/2 at 72.7 eV from the Fermi level in aluminium (as given by Preobrajenski et al., 2021), with HSE06 made to match r²SCAN on AlCl3 gas instead; C 1s at 290.84 eV in CH4 gas (as given by Wang and Chong, 2025); Si 2p3/2 at 107.1 eV in SiH4 gas (our estimate from the 107.3 eV that Ozaki et al., 2016 give for Si 2p, which we take for the doublet's centre); O 1s at 539.9 eV in H2O gas (as given by Ozaki et al., 2016). ", "known_errors": "Our lab check was on OH, water and small molecules on oxides, half of them on TiO₂. r²SCAN missed 14 measured shifts between two lines of one element in one sample by 0.30 eV on average, or 11% of their mean size (HSE06 by 0.31 eV and PBEsol by 0.29 eV), and by 1.1 at most, and had the right sign in 14 of the 14 of 0.2 eV or more. It missed 4 distances between lines of unlike elements by 0.34 eV on average, or 0.16% (HSE06 by 0.26 eV and PBEsol by 0.53 eV), and by 0.5 at most. That met our own marks. It had no case like this one, with such a species on this sort of substrate, so these values' errors may be larger. The scale of Al is set in a metallic crystal, and carries over to other materials less well. On such scales r²SCAN's binding energies of gases were off from measurements by -0.1 to +0.1 eV for Sn, -1.2 to -0.3 eV for Ti, -1.1 to -0.3 eV for Cr, +0.3 to +0.4 eV for Fe and +0.2 to +0.9 eV for Co (at most 0.3%), and no other element was tested. A distance between such a line and another element's has that error too, and shifts between like compounds should be surer. On the molecules by which we chose the PAW files, r²SCAN's shifts differed on average from those of all-electron PySCF, whose whole core relaxes, by 0.15 eV for Al (6%; 6 molecules; 0.09 eV in the final-state part alone), 0.05 eV for C (1%; 10 molecules; 0.03 eV in the final-state part alone), 0.18 eV for Si (7%; 6 molecules; 0.11 eV in the final-state part alone) and 0.03 eV for O (2%; 8 molecules; 0.05 eV in the final-state part alone). In tests on a few insulators and semiconductors, a line moved by 0.03 eV on average and 0.16 at most with the holes twice as far apart, at the same coverage (21 holes, in PBEsol); by 0.03 eV on average and 0.10 at most with a thicker slab (9 holes, in PBEsol); by 0.01 eV on average and 0.08 at most with a finer k-mesh (15 holes, in PBEsol); by 0.03 eV on average and 0.13 at most with a cutoff of 600 eV and exact projectors (9 holes, in r²SCAN). Between our thin slabs of one compound, the distance of the substrate's own lines from each other varies by up to about 0.4 eV (0.7 in SrTiO₃). No shift of a surface species from a free molecule was checked against measurements, and such a one also has the error of the face's vacuum level. The lines are for this coverage, and include the field of the species in the other cells. In three PBEsol tests outside metals, a quarter of the coverage moved a line by 0.14 to 0.37 eV, or 14 to 27% of the species' change to the vacuum level. A line also depends on its structure: bonds 0.02 Å shorter moved one molecule's Hf 4f by 0.22 eV.", "substrate": {"about": "Its own lines are of a hole on one atom near the clean slab's middle, which is only 5 Å under its outermost atoms, moved by their initial-state shifts to the mean of that element's atoms there.", "binding_energy_eV": {"Si 2p3/2": {"r²SCAN": 108.09, "HSE06": 108.1, "PBEsol": 107.83}, "O 1s": {"r²SCAN": 537.34, "HSE06": 537.28, "PBEsol": 537.31}}, "standard_deviation_of_those_atoms'_levels_in_r²SCAN_eV": {"Si": 0.22, "O": 0.18}, "electronic_permittivity_in_the_slab's_middle_in_r²SCAN": 2.3, "change_of_the_vacuum_level_from_the_clean_face's_in_r²SCAN_eV": -0.09}, "lines": [{"line": "Al 2p3/2", "atom": "Al1", "which_is": "Al in C2H6Al, bonded to 2 C, and to O of the surface", "atoms_like_it_with_itself": 1, "bond_lengths_ang": {"C": [1.94, 1.95], "surface O": [1.71]}, "height_over_the_clean_face's_outermost_heavy_atom_ang": 1.0, "binding_energy_eV": {"r²SCAN": 79.23, "HSE06": 79.23, "PBEsol": 79.11}, "shifts": [{"from": "free AlMe3's Al bonded to 3 C", "eV": {"r²SCAN": -0.11, "HSE06": -0.08, "PBEsol": -0.2}, "initial-state_part_in_r²SCAN_eV": 0.56, "final-state_part_in_r²SCAN_eV": -0.67}], "in_r²SCAN": {"bader_charge_without_and_with_the_hole_e": [2.31, 2.44], "species'_gain_of_bader_electrons_with_the_hole": 0.23, "correction_for_the_hole's_images_already_included_eV": 2.49}}, {"line": "C 1s", "atom": "C2", "which_is": "C in CH3, bonded to 3 H, and to Si of the surface", "atoms_like_it_with_itself": 1, "bond_lengths_ang": {"H": [1.09, 1.09, 1.1], "surface Si": [1.86]}, "height_over_the_clean_face's_outermost_heavy_atom_ang": -0.5, "binding_energy_eV": {"r²SCAN": 289.29, "HSE06": 289.32, "PBEsol": 289.27}, "shifts": [{"from": "free AlMe3's C bonded to 3 H and Al", "eV": {"r²SCAN": -0.17, "HSE06": -0.16, "PBEsol": -0.27}, "initial-state_part_in_r²SCAN_eV": 0.72, "final-state_part_in_r²SCAN_eV": -0.89}], "in_r²SCAN": {"bader_charge_without_and_with_the_hole_e": [-0.75, -1.44], "species'_gain_of_bader_electrons_with_the_hole": 0.22, "correction_for_the_hole's_images_already_included_eV": 2.31}}, {"line": "C 1s", "atom": "C3", "which_is": "C in C2H6Al, bonded to 3 H and Al", "atoms_like_it_with_itself": 2, "bond_lengths_ang": {"H": [1.09, 1.09, 1.09], "Al": [1.94]}, "height_over_the_clean_face's_outermost_heavy_atom_ang": 1.8, "binding_energy_eV": {"r²SCAN": 288.96, "HSE06": 289.0, "PBEsol": 289.0}, "shifts": [{"from": "free AlMe3's C bonded to 3 H and Al", "eV": {"r²SCAN": -0.49, "HSE06": -0.48, "PBEsol": -0.54}, "initial-state_part_in_r²SCAN_eV": 0.19, "final-state_part_in_r²SCAN_eV": -0.68}], "in_r²SCAN": {"bader_charge_without_and_with_the_hole_e": [-0.65, -1.37], "species'_gain_of_bader_electrons_with_the_hole": 0.1, "range_of_the_like_atoms'_initial-state_shifts_from_this_one_eV": [0.0, 0.16], "correction_for_the_hole's_images_already_included_eV": 2.56}}, {"line": "Si 2p3/2", "atom": "Si4", "which_is": "surface Si bonded to 2 O and C, and to C of the species", "atoms_like_it_with_itself": 1, "bond_lengths_ang": {"O": [1.64, 1.66], "C": [1.86], "species C": [1.86]}, "height_over_the_clean_face's_outermost_heavy_atom_ang": -1.8, "binding_energy_eV": {"r²SCAN": 106.81, "HSE06": 106.84, "PBEsol": 106.66}, "shifts": [{"from": "the substrate's own line", "eV": {"r²SCAN": -1.28, "HSE06": -1.27, "PBEsol": -1.17}, "initial-state_part_in_r²SCAN_eV": -1.01, "final-state_part_in_r²SCAN_eV": -0.27}], "in_r²SCAN": {"bader_charge_without_and_with_the_hole_e": [3.02, 2.61], "correction_for_the_hole's_images_already_included_eV": 2.22}}, {"line": "O 1s", "atom": "O5", "which_is": "surface O bonded to Si, and to Al of the species", "atoms_like_it_with_itself": 1, "bond_lengths_ang": {"Si": [1.61], "species Al": [1.71]}, "height_over_the_clean_face's_outermost_heavy_atom_ang": -0.4, "binding_energy_eV": {"r²SCAN": 536.31, "HSE06": 536.25, "PBEsol": 536.33}, "shifts": [{"from": "the substrate's own line", "eV": {"r²SCAN": -1.03, "HSE06": -1.03, "PBEsol": -0.98}, "initial-state_part_in_r²SCAN_eV": -0.89, "final-state_part_in_r²SCAN_eV": -0.14}], "in_r²SCAN": {"bader_charge_without_and_with_the_hole_e": [-1.63, -0.91], "correction_for_the_hole's_images_already_included_eV": 2.34}}], "agreement_of_the_functionals": {"shifts_whose_sign_they_agree_on": 4, "shifts_whose_sign_they_disagree_on": 0, "other_shifts_within_0.1_eV_of_zero_in_one_or_more": 1, "their_mean_span": "0.09 eV, or 15% of the shifts' mean size"}, "clean_face's_top_atoms'_binding_energies_in_r²SCAN_eV": ["C bonded to 3 H and Si, 0.7 Å deep: 289.31", "Si bonded to 3 O and C, 1.6 Å deep: 107.43", "O bonded to 2 Si, 1.6 Å deep: 537.11", "Si bonded to 2 O and 2 C, 1.8 Å deep: 106.66", "Si bonded to 4 O, 2.1 Å deep: 108.08"], "structure": {"about": "In Å, with z along the outward normal. The atoms with lines are numbered, and the rest of the species and the slab's nearest atoms follow.", "cell_ang": [[12.048, 0.0, 0.0], [-0.184, 12.041, 0.0], [0.0, 0.0, 24.0]], "atoms": ["Al1 0.00 0.00 0.00", "C2 2.35 -1.91 -1.50", "C3 -0.72 -1.65 0.72", "Si4 3.60 -2.03 -2.86", "O5 -0.61 0.60 -1.48", "C 1.26 1.11 0.99", "H 2.26 0.67 0.99", "H 0.96 1.18 2.04", "H 1.35 2.13 0.61", "H -1.20 -1.49 1.70", "H 0.07 -2.38 0.90", "H -1.46 -2.12 0.07", "H 1.33 -1.89 -1.88", "H 2.44 -2.72 -0.78", "H 2.55 -0.96 -0.98", "Si -1.26 -0.05 -2.80", "O 3.17 -0.94 -4.00", "O 3.61 -3.56 -3.51", "C 5.27 -1.59 -2.16", "O -0.86 -1.63 -2.74", "H 1.24 -4.06 -2.80", "H -0.01 3.56 -0.74", "H 2.28 1.56 -1.55", "H 5.15 -0.88 -1.34", "H 1.39 0.85 -2.90", "H 5.78 -2.47 -1.76", "H 5.94 -1.13 -2.89", "H 0.21 -4.27 -1.36", "O -0.58 0.56 -4.17", "H -1.09 3.18 -2.08", "C 0.23 -4.29 -2.46", "C -3.08 0.23 -2.86", "Si 4.51 -4.04 -4.79", "O 5.27 -2.68 -5.20", "Si -1.07 -3.18 -3.13", "C 2.02 1.68 -2.61", "H -3.30 1.30 -2.83", "H -3.57 -0.25 -2.01", "H 4.19 3.08 -0.34"]}, "run_times": ["the ground state of a slab in VASP, in PBEsol and then r²SCAN and then HSE06, with its answer to a field (126 atoms): 1,282 s on 16 vCPUs (Intel Xeon).", "a core hole of a slab in VASP, in PBEsol and then r²SCAN and then HSE06, 5 runs (126 atoms): 464 to 665 s each on 16 vCPUs (AMD EPYC, Intel Xeon)."]}